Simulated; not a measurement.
{"formula": "Ca4ZrNb3N8", "space_group": "R-3m", "property": "electric field gradients and quadrupole couplings", "method": {"name": "r²SCAN", "program": "dft", "known_error": "In our tests on 74 crystals, 83 quadrupole couplings of various elements lay typically 10% from the measured ones, and within 25% four times in five, though small ones can be far off."}, "notes": ["The gradients are for atoms at rest. Vzz is the tensor's principal value of largest size. A coupling is the size of eQVzz/h, for the isotope's tabulated quadrupole moment Q (Stone, IAEA, INDC(NDS)-0833, 2021). A site's number counts its element's sites in the structure's order."], "values": {"sites": {"Ca1": {"Vzz_1e21_V_per_m2": -2.78, "asymmetry": 0.0, "isotope": "43Ca", "quadrupole_coupling_size_MHz": 2.74, "highest_NQR_line_MHz": 0.588}, "Ca2": {"Vzz_1e21_V_per_m2": -2.49, "asymmetry": 0.03, "isotope": "43Ca", "quadrupole_coupling_size_MHz": 2.45, "highest_NQR_line_MHz": 0.526}, "Zr": {"Vzz_1e21_V_per_m2": 1.07, "asymmetry": 0.0, "isotope": "91Zr", "quadrupole_coupling_size_MHz": 4.57, "highest_NQR_line_MHz": 1.37}, "Nb": {"Vzz_1e21_V_per_m2": 2.24, "asymmetry": 0.66, "Vzz_axis": "at 68° to its shortest bond (to N)", "isotope": "93Nb", "quadrupole_coupling_size_MHz": 17.3, "highest_NQR_line_MHz": 2.78}, "N1": {"Vzz_1e21_V_per_m2": -0.5, "asymmetry": 0.0, "isotope": "14N", "quadrupole_coupling_size_MHz": 0.247, "highest_NQR_line_MHz": 0.185}, "N2": {"Vzz_1e21_V_per_m2": -0.55, "asymmetry": 0.79, "isotope": "14N", "quadrupole_coupling_size_MHz": 0.272, "highest_NQR_line_MHz": 0.258}}}, "structure": {"cell": {"a": 6.413, "c": 16.663}, "sites": [["Ca", "3a", 0, 0, 0], ["Ca", "9e", 0.5, 0, 0], ["Zr", "3b", 0, 0, 0.5], ["Nb", "9d", 0.5, 0, 0.5], ["N", "6c", 0, 0, 0.2382], ["N", "18h", 0.1633, 0.8367, 0.0953]], "relaxed_in": "r²SCAN", "starting_structure": "a calculated one from the Alexandria database"}, "ground_state": {"method": "r²SCAN", "program": "dft", "energy_above_hull_meV_per_atom": 22, "magnetic_order": "none"}, "notes_on_the_results": {"notes": ["By Löwdin's projections, Nb's d orbitals hold 3.56 electrons, and dxy + dx²−y² − (dxz + dyz)/2 − dz² is +0.08, with z along the axis of Vzz. These counts move charge from anions to cations, so they compare only between sites with like neighbours, and to about 0.03 electron. A positive imbalance makes Vzz more positive, but uneven p orbitals, which aren't counted, often outweigh it.", "At Ca1, Ca2, Zr, N1 and N2, a coarser mesh of k-points may change the gradient by up to a quarter, or by 0.04 × 10²¹ V/m² where it is small."]}, "run_times": {"this_property": ["r²SCAN single point with electric field gradients (16 atoms, 1,024 k-points): 10 s on 16 vCPUs (AMD EPYC).", "r²SCAN single point with electric field gradients (16 atoms, 448 k-points): 25 s on 4 vCPUs (AMD EPYC).", "r²SCAN single point (16 atoms, 11×11×11 k-mesh): 20 s on 16 vCPUs (AMD EPYC).", "Together these used 9.7 vCPU-minutes."]}}